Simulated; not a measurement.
{"material": "amorphous Zr₀.₇Al₀.₃O₁.₈₅ on monolayer WS₂", "family": "amorphous insulators on monolayer channels", "design": {"channel": "WS2", "host": "Zr", "guest": "Al", "share": 0.3, "nitrogen": 0}, "what": "one periodic stack of amorphous Zr₀.₇Al₀.₃O₁.₈₅ and monolayer WS₂, with two interfaces", "formula": "Al12W12Zr28H8O78S24", "method": "A stack is periodic, with one perfect trigonal prismatic sheet of 12 formula units between the two faces of a film of the insulator. The film was melted and quenched alone by the learned potential PET-MAD, with every mass set to 25 u, and four hydrogens on each face, which extra anions balance (two H₂O in an oxide). Restraints kept it within 21 Å, the anions apart, and each hydrogen on an anion near its face. That potential, with D3's dispersion, laid the sheet on the film and set the stack's height. Then r²SCAN+rVV10 relaxed its atoms for up to about eight steps at Γ, and r²SCAN at one other k-point lined up the sheet and the film's middle by the potentials at their atoms. The insulator's edges are medians over 6 cells of the glass alone, which PET-MAD quenched and r²SCAN relaxed. They are from PBE0 with 1/ε∞ of exact exchange, in one snapshot of PET-MAD's zero-point and 300 K vibrations. The sheet is cut from the 2H crystal, as r²SCAN+rVV10 relaxes that. Its edges are the free sheet's in HSE06, each moved as spin–orbit coupling moves r²SCAN's. The code is our DFT code, but for the crystal, the spin–orbit shifts and the glass's ε∞, which are VASP's.", "check_against_measurements": {"summary": "This method failed its check, against 20 barriers for holes by photoemission on MoS₂ and WS₂ of one or more layers. A change of insulator was 1.31 eV off (root mean square), where 0.5 was allowed and predicting no change gives 1.28. The values were 1.0 eV off, and the worst, one each of TiO₂ and ZnO, 2.5 eV. Three changes of channel on silica were 0.95 eV off, against 0.57. Six conduction edges by internal photoemission were from 0.4 eV too low to 1.4 eV too high. These figures are from before hydrogen was tethered to the anions in the melt. The channel's gap, which the barrier for electrons subtracts, is unchecked, as are the density, the permittivity and the bonds.", "properties": {}}, "caveats": ["The barriers rest on the dipoles of the film's faces, which the potential and the assumed amount of hydrogen set, and the standard errors leave that out. The potential feels no long-range field, and nothing keeps a film unpolarised. So a stack's barriers are for the film's middle, between faces whose own can differ by 2 eV. An insulator that is grown on a sheet may meet it quite differently, and its screening of the sheet's gap isn't included.", "A stack has a gap if r²SCAN gives it over 0.3 eV at its one k-point. The others are averaged in, and the mean is unsound if they are the majority.", "By our own rule, a cell is partly crystallised if its cations' strongest Bragg peak is over half a perfect crystal's. Glassy ones have 0.15 to 0.4 of it, and some lie between.", "The hybrid's gaps of these glasses can miss those of real films by about 2 eV either way. Silica's is 9.9 eV against a measured 8.9 (Afanas'ev and Stesmans, 2000).", "The quick quench leaves defects in some films, such as molecules of water, or silicon with under four anions."], "against_photoemission": "This very pair wasn't compared. In the check's ZrO₂ on monolayer WS₂, the barrier for holes is 0.57 eV below one group's measured value. This design may miss by another amount.", "this_stack": {"electron_barrier_ev": 1.446, "hole_barrier_ev": 2.493, "r2scan_gap_at_one_k_point_ev": 2.496}, "mean_of_all_stacks": {"electron_barrier_ev": 1.855, "hole_barrier_ev": 2.085, "percent_with_a_gap": 100.0}, "partly_crystallised": false, "strongest_bragg_peak_of_the_cations": 0.292, "closest_pair_across_without_hydrogen": {"atoms": "S–O", "angstrom": 3.06}, "hydrogens_on_no_anion": 0, "oxygens_with_two_or_more_hydrogens": 0, "quench_ps": 13.8, "structure_from_learned_potential": {"lattice_angstrom": [[10.97, 0.0, 0.0], [-5.485, 9.5, 0.0], [0.0, 0.0, 26.044]], "sites_fractional": [["W", 0.1592, 0.6492, 0.0529], ["S", 0.8268, 0.3165, 0.9936], ["S", 0.8259, 0.3165, 0.1133], ["W", 0.3257, 0.9825, 0.0531], ["S", 0.9929, 0.6492, 0.9931], ["S", 0.9933, 0.6496, 0.113], ["W", 0.1598, 0.1496, 0.0539], ["S", 0.8264, 0.8168, 0.993], ["S", 0.8262, 0.8156, 0.1128], ["W", 0.326, 0.4827, 0.0536], ["S", 0.9937, 0.1488, 0.9944], ["S", 0.9923, 0.149, 0.1139], ["W", 0.4925, 0.8161, 0.0528], ["S", 0.1591, 0.4815, 0.9937], ["S", 0.1593, 0.4836, 0.1134], ["W", 0.4924, 0.3164, 0.0531], ["S", 0.1591, 0.9833, 0.9936], ["S", 0.1595, 0.9823, 0.1133], ["W", 0.66, 0.6498, 0.053], ["S", 0.3252, 0.3162, 0.9938], ["S", 0.3268, 0.3167, 0.1136], ["W", 0.8266, 0.9824, 0.0534], ["S", 0.4926, 0.6491, 0.9932], ["S", 0.494, 0.651, 0.1129], ["W", 0.6597, 0.1503, 0.0531], ["S", 0.3257, 0.8159, 0.9929], ["S", 0.3261, 0.8162, 0.1127], ["W", 0.8262, 0.4829, 0.0532], ["S", 0.4924, 0.1496, 0.9932], ["S", 0.4922, 0.1497, 0.1128], ["W", 0.9925, 0.8156, 0.0531], ["S", 0.6591, 0.4827, 0.9931], ["S", 0.6593, 0.4833, 0.1129], ["W", 0.9926, 0.3157, 0.0538], ["S", 0.6605, 0.9834, 0.9933], ["S", 0.6587, 0.9831, 0.1124], ["Zr", 0.098, 0.5831, 0.6946], ["O", 0.711, 0.9755, 0.5051], ["O", 0.7789, 0.0269, 0.6149], ["Zr", 0.1863, 0.3446, 0.6609], ["Zr", 0.7167, 0.4762, 0.4442], ["O", 0.1216, 0.5968, 0.8841], ["Al", 0.576, 0.9852, 0.5418], ["O", 0.2629, 0.3398, 0.4418], ["Zr", 0.8474, 0.2525, 0.6186], ["Zr", 0.4008, 0.2157, 0.67], ["O", 0.1918, 0.3305, 0.8164], ["Zr", 0.5505, 0.2463, 0.5481], ["O", 0.4287, 0.2631, 0.4836], ["O", 0.3955, 0.652, 0.8107], ["O", 0.5571, 0.745, 0.6372], ["O", 0.9842, 0.9338, 0.5899], ["Zr", 0.1541, 0.8881, 0.7397], ["O", 0.1751, 0.7596, 0.428], ["Zr", 0.6137, 0.9493, 0.6658], ["O", 0.051, 0.0926, 0.39], ["O", 0.426, 0.9523, 0.3636], ["O", 0.7461, 0.4315, 0.8035], ["O", 0.428, 0.882, 0.8489], ["O", 0.8863, 0.4611, 0.7061], ["Zr", 0.977, 0.2028, 0.8271], ["O", 0.7019, 0.6268, 0.6221], ["O", 0.0284, 0.9671, 0.7152], ["Zr", 0.736, 0.4795, 0.6614], ["O", 0.1729, 0.8951, 0.5598], ["Zr", 0.3827, 0.6561, 0.5938], ["O", 0.7577, 0.902, 0.2155], ["O", 0.9788, 0.2055, 0.6643], ["Zr", 0.5761, 0.9058, 0.3698], ["O", 0.7559, 0.7382, 0.5228], ["O", 0.1788, 0.5173, 0.457], ["O", 0.2987, 0.0558, 0.7802], ["Zr", 0.9741, 0.1533, 0.3284], ["O", 0.8365, 0.4403, 0.6063], ["Zr", 0.7475, 0.2896, 0.7561], ["O", 0.5915, 0.3388, 0.7156], ["O", 0.6713, 0.0815, 0.4138], ["O", 0.1827, 0.1561, 0.6357], ["O", 0.3066, 0.305, 0.7129], ["O", 0.2868, 0.7045, 0.6514], ["O", 0.0243, 0.9102, 0.4587], ["O", 0.31, 0.0559, 0.4171], ["Al", 0.0105, 0.6223, 0.3973], ["Al", 0.0137, 0.5251, 0.57], ["Zr", 0.654, 0.534, 0.7789], ["O", 0.158, 0.1374, 0.5241], ["O", 0.1008, 0.8636, 0.3507], ["Zr", 0.2741, 0.875, 0.6215], ["Zr", 0.9413, 0.8662, 0.3813], ["Al", 0.1163, 0.3586, 0.4238], ["O", 0.6577, 0.4579, 0.5245], ["O", 0.6931, 0.7298, 0.8051], ["O", 0.7655, 0.8799, 0.6993], ["O", 0.4775, 0.9189, 0.6034], ["Al", 0.7454, 0.902, 0.2801], ["Zr", 0.2726, 0.1889, 0.8222], ["O", 0.7713, 0.6393, 0.7145], ["O", 0.7051, 0.169, 0.6808], ["Al", 0.8805, 0.3386, 0.4813], ["O", 0.6026, 0.3292, 0.3951], ["Zr", 0.8856, 0.887, 0.7778], ["O", 0.5202, 0.5769, 0.723], ["O", 0.9211, 0.2937, 0.7762], ["O", 0.0629, 0.1934, 0.2615], ["O", 0.5513, 0.3484, 0.6183], ["O", 0.0691, 0.3405, 0.3595], ["O", 0.3308, 0.007, 0.6834], ["O", 0.4757, 0.0375, 0.5016], ["O", 0.7535, 0.8931, 0.4166], ["O", 0.5278, 0.8728, 0.7346], ["O", 0.4775, 0.5565, 0.5287], ["O", 0.576, 0.5606, 0.4405], ["Zr", 0.9728, 0.8105, 0.5274], ["O", 0.9611, 0.6304, 0.5329], ["Zr", 0.3471, 0.4783, 0.7672], ["O", 0.6122, 0.1016, 0.7953], ["O", 0.0943, 0.7615, 0.6692], ["O", 0.3671, 0.1145, 0.5933], ["Al", 0.4286, 0.4272, 0.4757], ["Zr", 0.258, 0.711, 0.8306], ["O", 0.9561, 0.2618, 0.8959], ["Zr", 0.5816, 0.8786, 0.8045], ["Al", 0.2515, 0.8994, 0.3819], ["O", 0.0636, 0.5894, 0.3402], ["O", 0.6695, 0.1625, 0.5711], ["Zr", 0.2804, 0.7058, 0.4784], ["Al", 0.6549, 0.694, 0.6796], ["O", 0.8642, 0.6573, 0.4027], ["Zr", 0.9407, 0.0073, 0.6517], ["O", 0.5803, 0.7734, 0.3085], ["O", 0.1844, 0.7164, 0.7608], ["O", 0.0627, 0.4545, 0.6297], ["O", 0.4697, 0.7832, 0.5246], ["Al", 0.7973, 0.0574, 0.449], ["Zr", 0.525, 0.1445, 0.4306], ["Al", 0.1849, 0.0664, 0.5785], ["O", 0.9505, 0.3563, 0.542], ["O", 0.7948, 0.0049, 0.8109], ["O", 0.2053, 0.6512, 0.5533], ["Zr", 0.6098, 0.7541, 0.4771], ["O", 0.943, 0.2295, 0.4521], ["O", 0.1968, 0.4757, 0.7203], ["O", 1.0, 0.7993, 0.7923], ["O", 0.889, 0.9151, 0.3133], ["O", 0.4613, 0.7608, 0.4261], ["O", 0.4541, 0.3916, 0.8049], ["O", 0.0514, 0.0621, 0.8174], ["O", 0.3139, 0.1611, 0.892], ["Al", 0.6407, 0.5839, 0.559], ["O", 0.915, 0.4761, 0.4386], ["Zr", 0.1939, 0.1254, 0.453], ["O", 0.3233, 0.4604, 0.61], ["O", 0.6967, 0.2823, 0.4801], ["O", 0.7498, 0.0415, 0.3177], ["H", 0.049, 0.1267, 0.235], ["H", 0.7123, 0.9345, 0.1921], ["H", 0.0661, 0.5028, 0.3378], ["H", 0.5209, 0.6767, 0.2994], ["H", 0.0237, 0.3434, 0.9147], ["H", 0.021, 0.5474, 0.8877], ["H", 0.3572, 0.1158, 0.9097], ["H", 0.5166, 0.0823, 0.8004]]}, "structure_after_r2scan": {"lattice_angstrom": [[10.97, 0.0, 0.0], [-5.485, 9.5, 0.0], [0.0, 0.0, 26.044]], "sites_fractional": [["W", 0.1467, 0.6309, 0.053], ["S", 0.8137, 0.298, 0.9931], ["S", 0.8132, 0.2974, 0.1135], ["W", 0.3135, 0.964, 0.0528], ["S", 0.9798, 0.6302, 0.9927], ["S", 0.9804, 0.6312, 0.1132], ["W", 0.1472, 0.131, 0.0533], ["S", 0.8139, 0.7975, 0.9922], ["S", 0.8143, 0.7967, 0.1127], ["W", 0.3138, 0.4644, 0.0535], ["S", 0.981, 0.1305, 0.9932], ["S", 0.9798, 0.1299, 0.1136], ["W", 0.4798, 0.7972, 0.0526], ["S", 0.1471, 0.4638, 0.9934], ["S", 0.1466, 0.4644, 0.1135], ["W", 0.4799, 0.2978, 0.053], ["S", 0.147, 0.9647, 0.9926], ["S", 0.147, 0.9635, 0.1132], ["W", 0.6472, 0.631, 0.0527], ["S", 0.3131, 0.2985, 0.9932], ["S", 0.3139, 0.2977, 0.1137], ["W", 0.8141, 0.9636, 0.0529], ["S", 0.4797, 0.6303, 0.9926], ["S", 0.4813, 0.6319, 0.1132], ["W", 0.6471, 0.1314, 0.0529], ["S", 0.313, 0.7971, 0.9924], ["S", 0.3137, 0.7975, 0.113], ["W", 0.8134, 0.4641, 0.0532], ["S", 0.4806, 0.1312, 0.9928], ["S", 0.4801, 0.1308, 0.1131], ["W", 0.9804, 0.7973, 0.0527], ["S", 0.6469, 0.4638, 0.9926], ["S", 0.6467, 0.4646, 0.1132], ["W", 0.9799, 0.2969, 0.0534], ["S", 0.6475, 0.9645, 0.9925], ["S", 0.6465, 0.9641, 0.1124], ["Zr", 0.1037, 0.5942, 0.6948], ["O", 0.7153, 0.9806, 0.5052], ["O", 0.7825, 0.0345, 0.6147], ["Zr", 0.1884, 0.3528, 0.6613], ["Zr", 0.7207, 0.4782, 0.4442], ["O", 0.1191, 0.6028, 0.8829], ["Al", 0.5804, 0.9908, 0.5422], ["O", 0.2677, 0.344, 0.439], ["Zr", 0.8513, 0.259, 0.6189], ["Zr", 0.4054, 0.2277, 0.67], ["O", 0.194, 0.3394, 0.816], ["Zr", 0.5535, 0.2518, 0.5478], ["O", 0.4341, 0.2695, 0.483], ["O", 0.3971, 0.6621, 0.811], ["O", 0.559, 0.7527, 0.6384], ["O", 0.9885, 0.944, 0.5887], ["Zr", 0.1588, 0.8996, 0.7399], ["O", 0.1797, 0.7651, 0.4294], ["Zr", 0.6179, 0.9571, 0.6668], ["O", 0.0513, 0.0939, 0.3897], ["O", 0.4309, 0.9549, 0.366], ["O", 0.7512, 0.4407, 0.8032], ["O", 0.4297, 0.8933, 0.8488], ["O", 0.8918, 0.4715, 0.7063], ["Zr", 0.98, 0.2115, 0.8277], ["O", 0.704, 0.6342, 0.6221], ["O", 0.0315, 0.9766, 0.7154], ["Zr", 0.7414, 0.4888, 0.6614], ["O", 0.1765, 0.903, 0.5606], ["Zr", 0.3861, 0.6625, 0.5943], ["O", 0.747, 0.8833, 0.2167], ["O", 0.9813, 0.2117, 0.6652], ["Zr", 0.5802, 0.9058, 0.3702], ["O", 0.7599, 0.7414, 0.5236], ["O", 0.1819, 0.5206, 0.4532], ["O", 0.3026, 0.068, 0.7797], ["Zr", 0.9723, 0.1492, 0.3264], ["O", 0.8441, 0.4513, 0.6065], ["Zr", 0.7521, 0.2983, 0.7561], ["O", 0.5957, 0.3489, 0.7153], ["O", 0.6781, 0.0833, 0.4133], ["O", 0.1851, 0.1643, 0.6356], ["O", 0.3095, 0.3146, 0.7132], ["O", 0.2879, 0.7133, 0.65], ["O", 0.0298, 0.9165, 0.4595], ["O", 0.3154, 0.0615, 0.4173], ["Al", 0.0172, 0.6249, 0.3993], ["Al", 0.0188, 0.5294, 0.5696], ["Zr", 0.6572, 0.542, 0.779], ["O", 0.1662, 0.1502, 0.5235], ["O", 0.106, 0.8673, 0.3515], ["Zr", 0.281, 0.8888, 0.6224], ["Zr", 0.9455, 0.8675, 0.382], ["Al", 0.1187, 0.3601, 0.4214], ["O", 0.6635, 0.4625, 0.5246], ["O", 0.6983, 0.7381, 0.8056], ["O", 0.7679, 0.8883, 0.6992], ["O", 0.4819, 0.9272, 0.6038], ["Al", 0.7428, 0.8902, 0.2811], ["Zr", 0.2766, 0.1985, 0.8229], ["O", 0.7757, 0.6486, 0.7145], ["O", 0.7088, 0.1775, 0.6806], ["Al", 0.8843, 0.3405, 0.4815], ["O", 0.6082, 0.3311, 0.395], ["Zr", 0.89, 0.8967, 0.7786], ["O", 0.5242, 0.5865, 0.7238], ["O", 0.9249, 0.3007, 0.7752], ["O", 0.0584, 0.1849, 0.2593], ["O", 0.5571, 0.3575, 0.6176], ["O", 0.0652, 0.3364, 0.3575], ["O", 0.3391, 0.0204, 0.6839], ["O", 0.4802, 0.0419, 0.5012], ["O", 0.7582, 0.8944, 0.4176], ["O", 0.5321, 0.8823, 0.7354], ["O", 0.4808, 0.5598, 0.5278], ["O", 0.5821, 0.5646, 0.4405], ["Zr", 0.9769, 0.8145, 0.5277], ["O", 0.9685, 0.636, 0.532], ["Zr", 0.3503, 0.4884, 0.7679], ["O", 0.6176, 0.1118, 0.7963], ["O", 0.1007, 0.7749, 0.6696], ["O", 0.3697, 0.1231, 0.5934], ["Al", 0.4318, 0.4316, 0.4743], ["Zr", 0.2597, 0.7215, 0.831], ["O", 0.9585, 0.2734, 0.8956], ["Zr", 0.5846, 0.8881, 0.8057], ["Al", 0.2564, 0.9041, 0.383], ["O", 0.0738, 0.5947, 0.3423], ["O", 0.6722, 0.1692, 0.5714], ["Zr", 0.286, 0.707, 0.4775], ["Al", 0.6581, 0.7019, 0.6801], ["O", 0.8715, 0.6606, 0.4045], ["Zr", 0.9438, 0.0143, 0.6514], ["O", 0.5826, 0.7648, 0.3129], ["O", 0.1902, 0.7279, 0.7604], ["O", 0.0672, 0.4604, 0.6299], ["O", 0.4759, 0.7889, 0.5257], ["Al", 0.8038, 0.06, 0.4491], ["Zr", 0.5302, 0.1459, 0.43], ["Al", 0.1871, 0.0755, 0.5781], ["O", 0.953, 0.359, 0.5424], ["O", 0.7988, 0.0137, 0.8104], ["O", 0.209, 0.6483, 0.5513], ["Zr", 0.6151, 0.7582, 0.4783], ["O", 0.9483, 0.233, 0.4522], ["O", 0.201, 0.486, 0.7202], ["O", 0.0066, 0.8111, 0.7928], ["O", 0.8902, 0.9112, 0.314], ["O", 0.4662, 0.7616, 0.4272], ["O", 0.4574, 0.4021, 0.8054], ["O", 0.0554, 0.0712, 0.8189], ["O", 0.3242, 0.165, 0.891], ["Al", 0.6427, 0.5856, 0.5593], ["O", 0.9187, 0.4773, 0.4391], ["Zr", 0.1988, 0.1309, 0.4526], ["O", 0.3315, 0.469, 0.6117], ["O", 0.7007, 0.2849, 0.48], ["O", 0.7482, 0.0343, 0.3167], ["H", 0.0454, 0.1234, 0.2309], ["H", 0.6912, 0.9033, 0.1936], ["H", 0.0691, 0.505, 0.3378], ["H", 0.5255, 0.6653, 0.3073], ["H", 0.0216, 0.3614, 0.9122], ["H", 0.018, 0.5597, 0.8819], ["H", 0.3673, 0.1136, 0.9042], ["H", 0.5243, 0.0952, 0.8046]]}, "definitions": "The barrier for holes is the channel's valence edge less the insulator's, and that for electrons is the insulator's conduction edge less the channel's. By our own rule, the glass's valence edge passes over one filled level for every 20 anions, which in oxides usually puts it 0.2 to 0.7 eV under the highest, and with nitrogen can put it further. Its conduction edge passes over up to as many empty levels that are spread over fewer than ten atoms.", "run_times": ["r²SCAN and HSE06 on the channel in our DFT code, 2 runs (3 to 12 atoms): 22 to 28 s each on 16 vCPUs (AMD EPYC, Intel Xeon).", "melt, quench and vibrations of the glass with PET-MAD, 6 runs (114 atoms): 1,701 to 1,749 s each on 4 vCPUs (AMD EPYC).", "r²SCAN relaxation of the glass in our DFT code, 6 runs (114 atoms): 88 to 669 s each on 16 vCPUs (AMD EPYC).", "levels of the glass in our DFT code, once with HSE06 and twice with dielectric-dependent PBE0, 6 runs (114 atoms): 209 to 320 s each on 16 vCPUs (AMD EPYC).", "melt and quench of the film with PET-MAD, 16 runs (126 atoms): 695 to 2,047 s each on 4 vCPUs (AMD EPYC, Intel Xeon).", "relaxation of the sheet on the film with PET-MAD and D3, 16 runs (162 atoms): 401 to 667 s each on 4 vCPUs (AMD EPYC).", "r²SCAN+rVV10 relaxation of the stack in our DFT code, 16 runs (162 atoms): 51 to 120 s each on 16 vCPUs (AMD EPYC, Intel Xeon)."]}